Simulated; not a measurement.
{"formula": "Ca2SiSe4", "space_group": "Ama2", "property": "spin–orbit splittings at the band edges", "method": {"name": "r²SCAN with spin–orbit coupling", "program": "dft", "known_error": "In our tests on 11 semiconductors with no atom heavier than tellurium, r²SCAN's split-off energies were typically 5% under the measured ones (in Carrier and Wei, arXiv:cond-mat/0403409), while its gaps are usually too narrow, and its spin splittings have had only one test against measurement (Sakano et al., arXiv:1205.3005)."}, "notes": ["The bands, and so the gap, were made self-consistent with spin–orbit coupling, with no atom moved.", "Coordinates of k are in the reciprocal axes of the conventional cell.", "The remaining notes are on the crystal's structure and ground state.", "The gap in r²SCAN+rVV10 is typically 20 to 30% too narrow, by our tests."], "caution": "The crystal's structure or ground state is in some doubt; see the notes after the results.", "structure": {"cell": {"a": 9.858, "b": 10.199, "c": 7.123}, "sites": [["Ca", "4a", 0, 0, 0], ["Ca", "4b", 0.25, 0.1943, 0.4416], ["Si", "4b", 0.25, 0.2704, 0.958], ["Se", "4b", 0.25, 0.0742, 0.802], ["Se", "4b", 0.25, 0.4324, 0.7368], ["Se", "8c", 0.0618, 0.2766, 0.1411]], "relaxed_in": "r²SCAN+rVV10", "starting_structure": "a calculated one from the Alexandria database"}, "values": {"r²SCAN_gap_without_the_coupling_eV": 2.74, "r²SCAN_gap_with_the_coupling_eV": 2.71, "valence_top_at": "near k = (0, 0.98, 0)", "conduction_bottom_at": "near k = (0, 0.98, 0)", "valence_spin_splitting_meV": 4, "valence_spin_splitting_coefficient_α_eV_Å": 0.14, "conduction_spin_splitting_meV": 0, "conduction_spin_splitting_coefficient_α_eV_Å": "under 0.05"}, "ground_state": {"method": "r²SCAN+rVV10", "program": "dft", "energy_above_hull_meV_per_atom": 26, "magnetic_order": "none"}, "notes_on_the_results": {"notes": ["Without the coupling, the valence edge at the zone-boundary point k = (0, 1, 0) has three levels within 305 meV. With it, the second pair of levels there lies 139 meV lower than the first, and the third 364 meV lower. The closest fit to one threefold level has a split-off energy of 174 meV. That doesn't count as a value, since levels so far apart may be unrelated, and fit by chance.", "Without the coupling, the conduction edge isn't a threefold level that lies clear of the other bands, so it gets no split-off energy.", "Spins at the valence edge: the band's two branches lie 3.7 meV apart. The edge lies 0.013 Å⁻¹ from the zone-boundary point k = (0, 1, 0), where time reversal makes them meet, and 1.1 meV higher than the band there. Near that point they part by 2αk, with a linear coefficient α of 0.14 eV Å along [0 1 0] and next to nothing across it. The spins keep mostly to one axis, along [1 0 0]. Their component along it makes up 98% of their squared length, with each direction of k weighted by its splitting squared. Rashba's pattern makes up 37% of the spins' squared length, with the same weights.", "Spins at the conduction edge: the band's two branches lie within 1 meV of each other. Near the zone-boundary point k = (0, 1, 0) they have no splitting that is linear in k, or one with a coefficient under 0.05 eV Å. The fit gives about 0.022, which is too small to be resolved here.", "The remaining notes are on the crystal's structure and ground state.", "Another structure of this formula, one from the Materials Project in space group Pnma, lies 17 meV per atom below the crystal."]}, "run_times": {"this_property": ["r²SCAN single point, 2 runs (14 atoms): 12 s (32 k-points) and 24 s (108 k-points) on 4 vCPUs (AMD EPYC).", "r²SCAN single point with band energies (14 atoms, 32 k-points, bands at 54 k-points): 15 s on 16 vCPUs (AMD EPYC).", "r²SCAN single point with band energies (14 atoms, 32 k-points, bands at 4 k-points): 14 s on 4 vCPUs (AMD EPYC).", "r²SCAN+SOC single point with band energies (14 atoms, 32 k-points, with a search for the band edges over many further k-points): 80 s on 16 vCPUs (AMD EPYC).", "Together these used 29 vCPU-minutes."]}}